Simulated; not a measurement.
{"title": "Si₃H₈(g) → SiH(SiH₃)₂* + H*, at two bonded surface atoms (bare Si and bare Si) on otherwise H-covered Si(110)", "sort": "dissociative adsorption", "process": "epitaxy on Si from the vapour, or its doping, pretreatment or contamination", "equation": "Si₃H₈(g) → SiH(SiH₃)₂* + H*", "surface": "H-covered Si(110): unreconstructed. Each dangling bond bears H, except at the reacting site. The site is two bonded surface atoms (Si and Si), which are bare. What it costs to uncover a site isn't counted. In the equation, * marks a group on the surface.", "molecules": ["trisilane"], "series": [{"series": "dissociative adsorption, as the reaction changes (crystal: Si; face: (110); cover of the other sites: H; at two bonded surface atoms (bare Si and bare Si))", "what_changes": "the reaction", "here": "Si₃H₈(g) → SiH(SiH₃)₂* + H*"}, {"series": "dissociative adsorption, as the face changes (reaction: Si₃H₈(g) → SiH(SiH₃)₂* + H*; crystal: Si; cover of the other sites: H)", "what_changes": "the face", "here": "(110), at two bonded surface atoms (bare Si and bare Si)"}, {"series": "dissociative adsorption, as the crystal changes (reaction: Si₃H₈(g) → SiH(SiH₃)₂* + H*; face: (110); cover of the other sites: H; site: two bonded surface atoms)", "what_changes": "the crystal", "here": "Si, at two bonded surface atoms (bare Si and bare Si)"}, {"series": "dissociative adsorption, as the site changes (reaction: Si₃H₈(g) → SiH(SiH₃)₂* + H*; crystal: Si; face: (110); cover of the other sites: H)", "what_changes": "the site", "here": "at two bonded surface atoms (bare Si and bare Si)"}], "method": {"slab": "The slab has 5 atomic layers, and was built at the bulk's r²SCAN+rVV10 lattice constants. Its lowest layer is held, as is the underside's ending of H. The top's reconstruction and cover were chosen, and weren't tested against others. For this record DFT relaxed all but the 24 held atoms of the slab's 82 (Si₆₀H₂₂), in a periodic cell of 11.53 by 10.87 Å at 90° (1.25 nm²) that is 27.5 Å high.", "dft": "Plane-wave PAW DFT in our DFT code, with a cutoff of 510 eV (around which the plane waves fade out), a 2×2 mesh of k-points shifted from Γ by 0.5 and 0.5 of a step, Gaussian smearing of 0.02 eV and a dipole correction. Each gas is one molecule in a box, at the same cutoff. Structures were converged on r²SCAN+rVV10's own forces, to 0.03 eV/Å unless a doubt says otherwise, by our optimiser, in which a learned potential only chooses the next point. Each energy is then a single point with a search for lower electronic states, magnetic ones included. The values in HSE06-D3(BJ), rev-vdW-DF2 and RPBE are such single points on r²SCAN+rVV10's structures, and not those methods' own minima or saddles. RPBE has no dispersion term, so can put a state that dispersion binds, as it does a large adsorbed molecule, far too high.", "search": "Paths were searched with the potential PET-MAD (PET-MAD-S 1.6, learned from r²SCAN without spin), with D3(BJ) added. From 2 choices of reacting atoms it relaxed 112 poses with the bonds half made, tried to climb from 19 of them to saddles, and drove the bonds from 10 other starts, and found 7 paths, repeats included. 4 of the lowest paths were then tried in DFT. The record gives one that runs downhill from the gas if there is one, and otherwise the lowest, preferring those without side reactions. Each saddle has a negative curvature in DFT, and was followed down on both sides. A lower path, or another reaction altogether, may exist. Any barrier between the gas and the path's start wasn't searched for in DFT.", "clusters": "A value “on a cluster” is the slab's in HSE06-D3(BJ), plus the named method's less HSE06-D3(BJ)'s on H20Si9, which is cut from each structure around the reacting atoms, with H on its 10 cut bonds. A gas is its own cluster. Those runs are our DFT code's, all-electron and scalar-relativistic, with the functionals in x2c-TZVPPall with added diffuse functions, and with no counterpoise correction. CCSD(T) is on restricted Hartree–Fock orbitals, with a frozen core and frozen natural orbitals, in x2c-TZVPPall, and MP2 adds the step to x2c-QZVPPall with diffuse functions, without extrapolating. Whatever the cluster leaves out, such as most of a molecule's binding by dispersion, stays the hybrid's. As a test of the cut, the change from r²SCAN+rVV10 to HSE06-D3(BJ) in the barrier differs by 0.00 eV between cluster and slab, or 1% of that value.", "zero_point_terms": "They are harmonic, from the vibrations of 19 atoms at and around the reacting bonds, with all the others held. Each is for r²SCAN+rVV10's own states, and needn't suit a method whose value is between others.", "warnings": "The optimiser's points go through the program's interface for dynamics, which can warn of a trajectory's energy whenever the search jumps to an unrelated structure. A real change of electronic state at a given structure shows against its single point, and is then listed as a doubt."}, "known_errors": ["This sort of step missed our check against measurements. Against 3 measured activation energies of hydrides' and HCl's sticking on Si(001) and Ge(001), with zero-point terms added and the lowest of our mechanisms for each, r²SCAN+rVV10 was off by 0.33 eV on average (98% of their mean size), and too low in each. On the same structures the error was 0.26 eV (77%) in HSE06-D3(BJ), 0.21 eV (62%) in rev-vdW-DF2, 0.19 eV (57%) in RPBE. An apparent activation energy of sticking is only a rough measure of the saddle's energy from the gas.", "In 94 random steps of this kind, a second search with two to four times the tries found a path more than 0.1 eV lower, or one with no barrier, in 6, where barriers averaged 1.0 eV. Six slower ones hadn't ended, and neither search can find a mechanism that wasn't among its routes.", "On our structures, mostly of non-metals, VASP's single points repeated 133 of r²SCAN+rVV10's barriers to 0.008 eV on average (1% of their mean size), and 159 reaction energies to 0.012 eV (1%). A finer k-mesh moved such values by under 0.01 eV on average (under 1%), and by 0.17 eV at most.", "Energies are electronic ones, extrapolated to no smearing, with no zero-point, thermal or entropy terms and no spin–orbit coupling. They hold for this slab and coverage, and the slab's size wasn't varied for this case."], "reacting_bonds": {"site_and_mechanism": "SiH(SiH₃)₂ goes to a surface Si atom and H to the other", "bonds_to_form": ["Si83–Si2", "H92–Si5"], "bonds_to_break": ["Si83–H92"]}, "outcome": "One saddle was found on the path.", "values": [{"quantity": "barrier", "definition": "The energy of the saddle less that of the adsorbed complex. The path itself starts 0.05 eV above the latter, and no barrier between those two was calculated.", "eV": {"r²SCAN+rVV10": 0.37, "CCSD(T) on a cluster": 0.45, "HSE06-D3(BJ)": 0.36, "rev-vdW-DF2": 0.39, "RPBE": 0.31, "ωB97M-V on a cluster": 0.48}, "agreement": "The slab's 3 methods with dispersion span 0.03 eV, or 8% of r²SCAN+rVV10's value.", "zero_point_term_to_add_eV": {"r²SCAN+rVV10": -0.02}}, {"quantity": "saddle's energy from the gas", "definition": "The energy of the saddle less that of the reactants apart. It's negative where the saddle lies below the gas's level.", "eV": {"r²SCAN+rVV10": -0.26, "CCSD(T) on a cluster": -0.21, "HSE06-D3(BJ)": -0.48, "rev-vdW-DF2": -0.22, "RPBE": 0.56, "ωB97M-V on a cluster": -0.24}, "agreement": "The slab's 3 methods with dispersion agree on the sign, and span 0.26 eV, or 100% of r²SCAN+rVV10's value. RPBE, without dispersion, has the opposite sign to r²SCAN+rVV10.", "zero_point_term_to_add_eV": {"r²SCAN+rVV10": 0.0}}, {"quantity": "reverse barrier", "definition": "The energy of the saddle less that of the path's end.", "eV": {"r²SCAN+rVV10": 2.32, "CCSD(T) on a cluster": 2.46, "HSE06-D3(BJ)": 2.29, "rev-vdW-DF2": 2.15, "RPBE": 2.08, "ωB97M-V on a cluster": 2.41}, "agreement": "The slab's 3 methods with dispersion span 0.17 eV, or 7% of r²SCAN+rVV10's value.", "zero_point_term_to_add_eV": {"r²SCAN+rVV10": -0.06}}, {"quantity": "largest rise", "definition": "Each method's own largest rise from one state to a later one, between the reactants and the products, among the states that it calculated. In r²SCAN+rVV10 it's from the adsorbed complex to the saddle.", "eV": {"r²SCAN+rVV10": 0.37, "CCSD(T) on a cluster": 0.45, "HSE06-D3(BJ)": 0.36, "rev-vdW-DF2": 0.39, "RPBE": 0.56, "ωB97M-V on a cluster": 0.48}, "agreement": "The slab's 3 methods with dispersion span 0.03 eV, or 8% of r²SCAN+rVV10's value.", "zero_point_term_to_add_eV": {"r²SCAN+rVV10": -0.02}}, {"quantity": "adsorption energy", "definition": "The energy of the adsorbed complex less that of the reactants apart. It's negative where the gas binds, before it reacts. Only places near the reacting sites were searched.", "eV": {"r²SCAN+rVV10": -0.62, "CCSD(T) on a cluster": -0.65, "HSE06-D3(BJ)": -0.84, "rev-vdW-DF2": -0.61, "RPBE": 0.24, "ωB97M-V on a cluster": -0.73}, "agreement": "The slab's 3 methods with dispersion agree on the sign, and span 0.23 eV, or 37% of r²SCAN+rVV10's value. RPBE, without dispersion, has the opposite sign to r²SCAN+rVV10.", "zero_point_term_to_add_eV": {"r²SCAN+rVV10": 0.03}}, {"quantity": "reaction energy", "definition": "The energy of the path's end less that of the reactants apart. It's negative where the step releases energy. The product is the minimum in which this path ends, and may not be the lowest.", "eV": {"r²SCAN+rVV10": -2.58, "CCSD(T) on a cluster": -2.66, "HSE06-D3(BJ)": -2.77, "rev-vdW-DF2": -2.36, "RPBE": -1.52, "ωB97M-V on a cluster": -2.65}, "agreement": "The slab's 3 methods with dispersion agree on the sign, and span 0.41 eV, or 16% of r²SCAN+rVV10's value. RPBE, without dispersion, has the same sign as r²SCAN+rVV10.", "zero_point_term_to_add_eV": {"r²SCAN+rVV10": 0.07}}], "rate_constants": {"about": "log₁₀ of rates in s⁻¹ over one saddle at one site, by harmonic transition-state theory. Each takes its method's energies, and r²SCAN+rVV10's quantum vibrations of the atoms that the zero-point terms cover, with those under 50 cm⁻¹ raised to that. The spread is that of the methods with dispersion. It isn't the whole error, since tunnelling, other paths, anharmonic motion and the other atoms' entropy are left out. None is given where a barrier is too low for the theory, or from a molecule that the method binds by under 3kT. They haven't been checked against measurements, and aren't rates of growth or etching.", "tables": [{"of": "From the gas over the saddle. It's for a free site and an ideal gas at 1 Torr, and holds while adsorbed molecules mostly desorb again. None is given where they would mostly fill the site.", "rates": [{"celsius": 400, "log10_per_second": {"r²SCAN+rVV10": 1.9, "CCSD(T) on a cluster": 1.5, "HSE06-D3(BJ)": 3.5, "rev-vdW-DF2": 1.6, "RPBE": -4.2, "ωB97M-V on a cluster": 1.8}, "spread_in_decades": 2.0}, {"celsius": 600, "log10_per_second": {"r²SCAN+rVV10": 1.6, "CCSD(T) on a cluster": 1.3, "HSE06-D3(BJ)": 2.9, "rev-vdW-DF2": 1.4, "RPBE": -3.1, "ωB97M-V on a cluster": 1.5}, "spread_in_decades": 1.6}, {"celsius": 800, "log10_per_second": {"r²SCAN+rVV10": 1.5, "CCSD(T) on a cluster": 1.2, "HSE06-D3(BJ)": 2.5, "rev-vdW-DF2": 1.3, "RPBE": -2.4, "ωB97M-V on a cluster": 1.4}, "spread_in_decades": 1.3}, {"celsius": 1000, "log10_per_second": {"r²SCAN+rVV10": 1.4, "CCSD(T) on a cluster": 1.2, "HSE06-D3(BJ)": 2.3, "rev-vdW-DF2": 1.3, "RPBE": -1.8, "ωB97M-V on a cluster": 1.4}, "spread_in_decades": 1.1}]}, {"of": "From the adsorbed complex over the saddle. The molecule can desorb instead, so this doesn't rank gases by how readily they react.", "rates": [{"celsius": 400, "log10_per_second": {"r²SCAN+rVV10": 10.0, "CCSD(T) on a cluster": 9.4, "HSE06-D3(BJ)": 10.0, "rev-vdW-DF2": 9.8, "RPBE": null, "ωB97M-V on a cluster": 9.1}, "spread_in_decades": 0.9}, {"celsius": 600, "log10_per_second": {"r²SCAN+rVV10": 10.6, "CCSD(T) on a cluster": 10.1, "HSE06-D3(BJ)": 10.6, "rev-vdW-DF2": 10.4, "RPBE": null, "ωB97M-V on a cluster": 9.9}, "spread_in_decades": 0.7}, {"celsius": 800, "log10_per_second": {"r²SCAN+rVV10": 10.9, "CCSD(T) on a cluster": 10.6, "HSE06-D3(BJ)": 11.0, "rev-vdW-DF2": 10.8, "RPBE": null, "ωB97M-V on a cluster": 10.4}, "spread_in_decades": 0.6}, {"celsius": 1000, "log10_per_second": {"r²SCAN+rVV10": 11.2, "CCSD(T) on a cluster": 10.9, "HSE06-D3(BJ)": 11.2, "rev-vdW-DF2": 11.1, "RPBE": null, "ωB97M-V on a cluster": 10.7}, "spread_in_decades": 0.5}]}, {"of": "Backwards from the path's end over the saddle.", "rates": [{"celsius": 400, "log10_per_second": {"r²SCAN+rVV10": -3.7, "CCSD(T) on a cluster": -4.7, "HSE06-D3(BJ)": -3.5, "rev-vdW-DF2": -2.4, "RPBE": -1.9, "ωB97M-V on a cluster": -4.4}, "spread_in_decades": 2.3}, {"celsius": 600, "log10_per_second": {"r²SCAN+rVV10": 0.2, "CCSD(T) on a cluster": -0.6, "HSE06-D3(BJ)": 0.4, "rev-vdW-DF2": 1.2, "RPBE": 1.6, "ωB97M-V on a cluster": -0.3}, "spread_in_decades": 1.8}, {"celsius": 800, "log10_per_second": {"r²SCAN+rVV10": 2.7, "CCSD(T) on a cluster": 2.0, "HSE06-D3(BJ)": 2.9, "rev-vdW-DF2": 3.5, "RPBE": 3.8, "ωB97M-V on a cluster": 2.3}, "spread_in_decades": 1.5}, {"celsius": 1000, "log10_per_second": {"r²SCAN+rVV10": 4.4, "CCSD(T) on a cluster": 3.8, "HSE06-D3(BJ)": 4.5, "rev-vdW-DF2": 5.1, "RPBE": 5.3, "ωB97M-V on a cluster": 4.1}, "spread_in_decades": 1.3}]}]}, "notes": ["HSE06-D3(BJ)'s values, and those on a cluster that build on them, are less sure, since the program warned of the saddle and the adsorbed complex (dispersion reference change)."], "states": {"about": "All of these are r²SCAN+rVV10's, unless a key names another method. An atom's number is its place in the cell, and a bonded neighbour is any atom within about 1.3 times the sum of the covalent radii, which at a saddle can be a mere contact. Energies count from the surface before the step, with any arriving gas far away. An imaginary wavenumber is from DFT's curvature along a direction that the optimiser's model gave, so its size is a lower limit. Stiff vibrations are the harmonic ones above 1300 cm⁻¹, of the atoms around the reacting bonds alone. Bader's charges are left out where their basins were doubtful, and on a slab with covalent bonds between like atoms, where their signs can mislead. Löwdin's are on another scale, and are too positive by the electrons that their orbitals miss, as their mean shows. A slab's gap and edges are those of the whole thin slab at its k-points, surface states and underside included, so they aren't the material's own. Those points omit Γ, so they can overstate even the slab's gap, and serve only to compare states. Where a molecule has no bound empty level, its LUMO is a state of its box. The dipole is the whole cell's, and is positive where its positive end is on top.", "in_order": [{"state": "the surface before the step", "is": "a minimum", "stiff_vibrations_per_cm": [2136, 2160], "bonded_neighbours_Å": {"Si2": "Si5 2.28, Si4 2.37, Si14 2.41", "Si5": "Si2 2.28, Si17 2.32, Si3 2.34"}, "loewdin_charges_e": {"Si2": -0.14, "Si5": 0.22, "mean of all atoms": 0.04}, "gap_eV": {"r²SCAN+rVV10": 1.0, "HSE06-D3(BJ)": 1.41}, "band_edges_from_the_vacuum_eV": {"r²SCAN+rVV10": {"highest_filled": -5.14, "lowest_empty": -4.15}, "HSE06-D3(BJ)": {"highest_filled": -5.35, "lowest_empty": -3.94}}, "dipole_e_Å": -0.07}, {"state": "the arriving gas", "is": "a molecule of Si₃H₈", "lengths_Å": {"Si83–H92": 1.49}, "stiff_vibrations_per_cm": [2191, 2198, 2209, 2213, 2217, 2218, 2220, 2222], "bonded_neighbours_Å": {"Si83": "H93 1.49, H92 1.49, Si84 2.34, Si88 2.34", "H92": "Si83 1.49"}, "loewdin_charges_e": {"Si83": 0.24, "H92": -0.06, "mean of all atoms": 0.05}, "homo_lumo_gap_eV": {"r²SCAN+rVV10": 6.35, "HSE06-D3(BJ)": 6.88}}, {"state": "the adsorbed complex", "is": "a minimum off the path, the lowest that was found with the gas whole, which may lie at another site", "energy_eV": -0.62, "lengths_Å": {"Si83–H92": 1.56, "H92–Si5": 1.82, "Si83–Si5": 3.08}, "bonded_neighbours_Å": {"Si5": "H92 1.82, Si2 2.32, Si17 2.35, Si3 2.35", "Si83": "H93 1.49, H92 1.56, Si88 2.34, Si84 2.35", "H92": "Si83 1.56, Si5 1.82"}, "loewdin_charges_e": {"Si5": 0.24, "Si83": 0.31, "H92": -0.07, "mean of all atoms": 0.04}, "gap_eV": {"r²SCAN+rVV10": 1.32, "HSE06-D3(BJ)": 1.76}, "dipole_e_Å": 0.26}, {"state": "the path's start", "is": "a minimum", "energy_eV": -0.57, "lengths_Å": {"Si83–Si2": 3.59, "H92–Si5": 1.81, "Si83–H92": 1.57}}, {"state": "the saddle", "is": "a saddle", "energy_eV": -0.26, "lengths_Å": {"Si83–Si2": 2.91, "H92–Si5": 1.61, "Si83–H92": 1.75}, "angles_deg": {"H92–Si83–Si2": 76, "Si83–H92–Si5": 115}, "imaginary_wavenumber_per_cm": 126, "bonded_neighbours_Å": {"Si2": "Si5 2.32, Si4 2.36, Si14 2.37, Si83 2.91", "Si5": "H92 1.61, Si2 2.32, Si17 2.34, Si3 2.35, Si83 2.83", "Si83": "H93 1.48, H92 1.75, Si84 2.33, Si88 2.36, Si5 2.83, Si2 2.91", "H92": "Si5 1.61, Si83 1.75"}, "loewdin_charges_e": {"Si2": -0.22, "Si5": 0.21, "Si83": 0.35, "H92": -0.06, "mean of all atoms": 0.04}, "gap_eV": {"r²SCAN+rVV10": 1.29, "HSE06-D3(BJ)": 1.71}, "dipole_e_Å": 0.16}, {"state": "the path's end", "is": "a minimum", "energy_eV": -2.58, "lengths_Å": {"Si83–Si2": 2.36, "H92–Si5": 1.49, "Si83–H92": 3.88}, "bonded_neighbours_Å": {"Si2": "Si5 2.35, Si4 2.35, Si83 2.36, Si14 2.37", "Si5": "H92 1.49, Si17 2.34, Si3 2.34, Si2 2.35", "Si83": "H93 1.49, Si84 2.34, Si88 2.35, Si2 2.36", "H92": "Si5 1.49"}, "loewdin_charges_e": {"Si2": 0.01, "Si5": 0.14, "Si83": 0.09, "H92": -0.06, "mean of all atoms": 0.04}, "gap_eV": {"r²SCAN+rVV10": 2.05, "HSE06-D3(BJ)": 2.48}, "dipole_e_Å": -0.06}]}, "structures": {"about": "Positions in Å of the reacting groups and the atoms that hold them, with the vacuum along +z. The slab is periodic in its plane, so two bonded atoms may be printed a cell apart. The minima and saddles are r²SCAN+rVV10's.", "the path's start": "Si2 3.78 1.14 15.19; Si3 7.69 1.34 14.81; Si4 1.98 2.66 14.86; Si5 5.62 2.44 14.62; Si14 3.86 0.06 13.06; Si17 5.75 4.11 12.97; Si83 5.28 3.51 17.44; Si84 5.49 1.45 18.53; H85 4.14 1.04 18.98; H86 6.11 0.40 17.70; H87 6.34 1.69 19.73; Si88 6.30 5.28 18.59; H89 5.76 5.23 19.97; H90 7.77 5.08 18.64; H91 5.98 6.60 17.99; H92 5.98 3.52 16.03; H93 3.87 3.83 17.14", "the saddle": "Si2 3.81 1.24 15.09; Si3 7.68 1.36 14.85; Si4 1.96 2.68 14.85; Si5 5.67 2.56 14.66; Si14 3.83 0.01 13.06; Si17 5.77 4.14 12.93; Si83 4.97 2.57 17.41; Si84 4.88 0.46 18.39; H85 3.49 -0.03 18.27; H86 5.83 -0.44 17.70; H87 5.28 0.53 19.83; Si88 6.56 3.88 18.57; H89 6.32 3.72 20.03; H90 7.93 3.40 18.25; H91 6.45 5.32 18.21; H92 5.72 3.37 16.05; H93 3.68 3.31 17.42", "the path's end": "Si2 3.85 1.36 14.95; Si3 7.68 1.37 14.88; Si4 1.92 2.72 14.86; Si5 5.76 2.72 14.86; Si14 3.84 -0.01 13.02; Si17 5.76 4.08 12.95; Si83 3.59 0.61 17.18; Si84 4.46 -1.27 18.27; H85 3.90 -1.17 19.65; H86 4.04 -2.57 17.69; H87 5.94 -1.22 18.36; Si88 4.39 2.37 18.51; H89 3.95 2.14 19.91; H90 5.87 2.38 18.49; H91 3.89 3.70 18.07; H92 5.78 3.61 16.06; H93 2.12 0.55 17.41"}, "run_times": ["relaxations with the learned potential PET-MAD and D3(BJ) (82 atoms): 29 s on 8 vCPUs (AMD EPYC).", "search for the step's paths with the learned potential PET-MAD and D3(BJ) (93 atoms): 2,889 s on 16 vCPUs (AMD EPYC).", "r²SCAN+rVV10 relaxation in our DFT code, with the learned potential PET-MAD choosing the steps, 4 runs (82 to 93 atoms): 39 to 77 s each on 16 vCPUs (AMD EPYC).", "r²SCAN+rVV10 single point in our DFT code, with a search for lower electronic states, 7 runs (82 to 93 atoms): 74 to 138 s each on 16 vCPUs (AMD EPYC).", "r²SCAN+rVV10 relaxation of a molecule in our DFT code, with the learned potential PET-MAD choosing the steps (11 atoms): 22 s on 8 vCPUs (AMD EPYC).", "r²SCAN+rVV10 single point of a molecule in our DFT code, with a search for lower electronic states (11 atoms): 31 s on 8 vCPUs (AMD EPYC).", "r²SCAN+rVV10 search for saddles and their ends in our DFT code, with the learned potential PET-MAD choosing the steps (93 atoms): 904 s on 16 vCPUs (AMD EPYC).", "rev-vdW-DF2 single point of a molecule in our DFT code, with a search for lower electronic states (11 atoms): 13 s on 8 vCPUs (AMD EPYC).", "RPBE single point of a molecule in our DFT code, with a search for lower electronic states (11 atoms): 8 s on 8 vCPUs (AMD EPYC).", "HSE06-D3(BJ) single point of a molecule in our DFT code, with a search for lower electronic states (11 atoms): 28 s on 8 vCPUs (AMD EPYC).", "rev-vdW-DF2 single point in our DFT code, with a search for lower electronic states (82 atoms): 45 s on 16 vCPUs (AMD EPYC).", "RPBE single point in our DFT code, with a search for lower electronic states (82 atoms): 38 s on 16 vCPUs (AMD EPYC).", "HSE06-D3(BJ) single point in our DFT code, with a search for lower electronic states (82 atoms): 13 s on one H200.", "rev-vdW-DF2 single points on 3 structures in our DFT code, with a search for lower electronic states (93 atoms): 192 s on 16 vCPUs (AMD EPYC).", "RPBE single points on 3 structures in our DFT code, with a search for lower electronic states (93 atoms): 172 s on 16 vCPUs (AMD EPYC).", "HSE06-D3(BJ) single points on 3 structures in our DFT code, with a search for lower electronic states (93 atoms): 38 s on one H200.", "r²SCAN+rVV10 force constants by finite differences in our DFT code, 4 runs (82 to 93 atoms): 237 to 1,426 s each on 16 vCPUs (AMD EPYC, Intel Xeon).", "r²SCAN+rVV10 force constants by finite differences in our DFT code (11 atoms): 328 s on 8 vCPUs (AMD EPYC).", "single points of a molecule or a capped cluster in HSE06-D3(BJ), ωB97M-V, r²SCAN+rVV10, in a triple-zeta basis, in our DFT code, 5 runs (11 to 29 atoms): 5 to 52 s each on 8 vCPUs (AMD EPYC).", "CCSD(T) of a molecule or a capped cluster in a triple-zeta basis, with MP2 in a quadruple-zeta one, in our DFT code (18 atoms): 57 s on 16 vCPUs (AMD EPYC).", "CCSD(T) of a molecule or a capped cluster in a triple-zeta basis, with MP2 in a quadruple-zeta one, in our DFT code (11 atoms): 20 s on 8 vCPUs (AMD EPYC).", "CCSD(T) of a molecule or a capped cluster in a triple-zeta basis, with MP2 in a quadruple-zeta one, in our DFT code, 3 runs (29 atoms): 208 to 221 s each on 32 vCPUs (Intel Xeon)."]}